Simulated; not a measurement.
{"formula": "Rb2Te", "space_group": "Pnma", "property": "lattice thermal conductivity", "of": {"temperature_K": 300}, "method": {"name": "the phonons' Boltzmann equation with three-phonon, four-phonon and isotope scattering, and wave-like tunnelling between branches, on forces from r²SCAN+rVV10", "program": "The DFT code, phono3py 4.13 and FourPhonon 1.3, with our own scripts for the force constants", "known_error": "In our test of r²SCAN near 300 K on 7 crystals with such strongly damped phonons, it was typically a factor of 1.4 from the measured value, and mostly too low."}, "notes": ["The conductivity is a mean over directions, for the perfect lattice as it is at 0 K, whether or not that survives to this temperature.", "The force constants were fitted to the forces in 118 randomly displaced supercells, with Born charges found by perturbation theory with r²SCAN.", "The strongest bonds set the cubic forces' share, which says little of a loosely held atom.", "The carriers' medians are weighted by the heat that each mode carries, and that of the free path needn't be the product of the other two. These medians follow whichever modes still carry the heat, so more scattering can raise them.", "Branches are counted from the lowest at each wavevector.", "The phonons' mesh has 637 wavevectors, and a listed mode's share of the heat is that of all its equivalent wavevectors together. The modes nearest Γ also stand for the longer waves that the mesh misses, so their shares, and those of the lowest frequencies, depend on the mesh. The four-phonon rates are sampled at random, so the lifetime and share of a mode that is scattered mostly that way can be far off.", "Tunnelling between branches is in the conductivity, and is left out of the shares of the heat and of the medians.", "An element's sites are numbered in the order in which the structure lists them.", "Wavevectors q are in the reciprocal axes of the conventional cell.", "The values leave out spin–orbit coupling.", "The remaining notes are on the crystal's structure and ground state.", "The gap in r²SCAN+rVV10 is typically 20 to 30% too narrow, by our tests.", "With spin–orbit coupling a gap in r²SCAN+rVV10 is usually too narrow, so it needn't be nearer the real one than the gap without."], "caution": "Some of these results are doubtful; see the notes after them.", "values": {"conductivity_W_per_m_K": 0.45, "conductivity_by_axis_W_per_m_K": {"a": 0.45, "b": 0.41, "c": 0.5}, "isotopically_pure_conductivity_W_per_m_K": 0.45, "conductivity_in_100_nm_grains_W_per_m_K": 0.41, "conductivity_by_axis_within_one_100_nm_grain_W_per_m_K": {"a": 0.41, "b": 0.38, "c": 0.44}, "frequency_below_which_heat_is_carried_in_100_nm_grains_cm-1": {"50%": 30, "90%": 81}, "percent_of_heat_by_the_lowest_three_branches_in_100_nm_grains": 49, "lattice_thermal_diffusivity_mm2_per_s": 0.5, "isochoric_heat_capacity_MJ_per_m3_K": 0.91, "heat_carriers": {"median_free_path_nm": 3.8, "median_speed_km_per_s": 1.1, "median_lifetime_ps": 3.4, "percent_of_heat_capacity_that_carries_half_the_heat": 3.0}, "frequency_below_which_heat_is_carried_cm-1": {"50%": 26, "90%": 77}, "percent_of_heat_by_frequency_cm-1": {"0 to 10": 11, "10 to 20": 27, "20 to 30": 17, "30 to 40": 15, "40 to 50": 6, "50 to 60": 5, "60 to 70": 5, "70 to 80": 5, "80 to 90": 2, "90 to 100": 3, "over 100": 3}, "percent_of_heat_by_branch": {"1": 17, "2": 16, "3": 21, "4": 7, "5": 6, "6": 3, "7 to 36": 30}, "modes_that_carry_the_most_heat": [{"branch": 3, "at": "q = (0, 0, 1/7)", "equivalent_wavevectors": 2, "frequency_cm-1": 12, "speed_km_per_s": 2.7, "lifetime_ps": 38, "percent_of_heat": 3.3}, {"branch": 3, "at": "q = (1/7, 0, 1/7)", "equivalent_wavevectors": 4, "frequency_cm-1": 16, "speed_km_per_s": 2.5, "lifetime_ps": 16, "percent_of_heat": 2.4}, {"branch": 3, "at": "q = (0, 1/13, 0)", "equivalent_wavevectors": 2, "frequency_cm-1": 11, "speed_km_per_s": 2.4, "lifetime_ps": 27, "percent_of_heat": 2.0}, {"branch": 3, "at": "q = (1/7, 0, 0)", "equivalent_wavevectors": 2, "frequency_cm-1": 10, "speed_km_per_s": 1.8, "lifetime_ps": 33, "percent_of_heat": 1.8}, {"branch": 2, "at": "q = (0, 0, 1/7)", "equivalent_wavevectors": 2, "frequency_cm-1": 6, "speed_km_per_s": 1.4, "lifetime_ps": 66, "percent_of_heat": 1.5}, {"branch": 1, "at": "q = (1/7, 0, 0)", "equivalent_wavevectors": 2, "frequency_cm-1": 7, "speed_km_per_s": 1.4, "lifetime_ps": 46, "percent_of_heat": 1.4}, {"branch": 3, "at": "q = (1/7, 1/13, 1/7)", "equivalent_wavevectors": 8, "frequency_cm-1": 20, "speed_km_per_s": 2.3, "lifetime_ps": 5.7, "percent_of_heat": 1.3}, {"branch": 1, "at": "q = (0, 1/13, 1/7)", "equivalent_wavevectors": 4, "frequency_cm-1": 8, "speed_km_per_s": 1.3, "lifetime_ps": 35, "percent_of_heat": 1.3}], "heat_capacity_weighted_anharmonic_linewidth_percent_of_frequency": 5.5, "cubic_forces_at_classical_thermal_displacements_percent_of_harmonic": 28, "four_phonon_percent_of_heat_carrying_phonons_scattering": 17, "tunnelling_percent_of_conductivity": 28}, "structure": {"cell": {"a": 8.861, "b": 5.542, "c": 10.986}, "sites": [["Rb", "4c", 0.0311, 0.25, 0.1794], ["Rb", "4c", 0.1536, 0.25, 0.5713], ["Te", "4c", 0.2467, 0.25, 0.8849]], "relaxed_in": "r²SCAN+rVV10", "starting_structure": "a calculated one from the Open Quantum Materials Database"}, "ground_state": {"method": "r²SCAN+rVV10", "program": "dft", "energy_above_hull_meV_per_atom": 0, "magnetic_order": "none"}, "notes_on_the_results": {"notes": ["The conductivity would be 16% higher without four-phonon scattering, and unchanged in the relaxation-time approximation.", "Our own correction for the longest sound waves, which phono3py's mesh samples poorly, gives 7% of the conductivity.", "The grains' walls are taken to scatter every phonon. The conductivity in grains includes 0.13 W/(m K) of tunnelling, which was calculated again with the walls' scattering added to the modes' widths. The values by axis within one grain include tunnelling.", "Tunnelling isn't calculated again for the mean values without four-phonon scattering and with one isotope of each element, but is held at 0.13 W/(m K).", "By the fitted force constants, the lowest optical mode at Γ is 25 cm⁻¹, moving the atoms mostly along b, with 50% of its kinetic energy on Rb (28% on Rb2 and 22% on Rb1) and 50% on Te; and the lowest mode of the waves that double the cell, at q = (0, 0, 1/2), is 16 cm⁻¹, moving the atoms mostly along b, with 55% of its kinetic energy on Rb (28% on Rb2 and 27% on Rb1) and 45% on Te. Under 40 cm⁻¹ the fit can be off by tens of cm⁻¹, and can hide a weak instability. A mode can be low because its atoms are heavy, so these shares needn't show which atom is held most loosely.", "At 300 K its phonons are strongly damped. Heat then also shifts their frequencies, which is left out, and can change the value by a third or more.", "A separate calculation of its harmonic spectrum, by frozen waves, found no imaginary mode at its own wavevectors."]}, "run_times": {"this_property": ["Drawing of randomly displaced supercells: 1 s on 4 vCPUs (AMD EPYC).", "r²SCAN+rVV10 single point, 122 runs: from 6 s (36 atoms, 4 k-points) to 72 s (60 atoms, 2×2×2 k-mesh) on 16 vCPUs, summing to 36 min.", "r²SCAN DFPT permittivity and Born charges with their ground state (12 atoms, 45 k-points, further k-points of its own for the field's response): 27 s on 16 vCPUs (AMD EPYC).", "phono3py and FourPhonon, phonon Boltzmann transport with three-phonon scattering and randomly sampled four-phonon processes, after a fit of force constants to given forces (12 atoms, 637 three-phonon q-points): 2.7 min on 16 vCPUs (AMD EPYC).", "Together these used 10 vCPU-hours."]}}